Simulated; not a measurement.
{"formula": "Ag3PO4", "space_group": "P-43n", "property": "quasiparticle band gap", "method": {"name": "G₀W₀ from r²SCAN with the DFT code's correction for the incomplete basis, without phonons or spin–orbit coupling, but for the values that name the coupling", "program": "The DFT code, with the basis correction from", "known_error": "In our tests on 29 compounds of Ag, G₀W₀ from r²SCAN with the basis correction and the self-energy's diagonal alone missed 16 measured band gaps by 0.2 eV on average (by 7% in the median) and by 0.4 at worst, and was too wide in 4 and too narrow in 12. It lay from 0.27 eV below to 0.70 eV above the 13 measured optical gaps, which excitons can lower, and differed from them by 9% in the median. Spin–orbit coupling was included in those tests."}, "notes": ["For the gap with spin–orbit coupling, each band edge is moved as the coupling moves it in r²SCAN.", "Excitons absorb light below this gap: by some tens of meV in a covalent semiconductor, by up to several tenths of an eV in an oxide, and by 1 to 4 eV where molecular ions or separate groups, such as NO₂⁻ or VO₄³⁻, hold them.", "The remaining notes are on the crystal's structure and ground state.", "A real form can lie above another if it is made at high pressure or temperature. DFT can also misrank two forms, as r²SCAN puts rutile above anatase, and hcp Co above bcc."], "caution": "The crystal's structure or ground state is in some doubt; see the notes after the results.", "structure": {"cell": {"a": 6.019}, "sites": [["Ag", "6c", 0.25, 0.5, 0], ["P", "2a", 0, 0, 0], ["O", "8e", 0.1488, 0.1488, 0.1488]], "relaxed_in": "r²SCAN", "starting_structure": "a measured one from the Crystallography Open Database"}, "values": {"band_gap_eV": 2.41, "gap_type": "indirect", "valence_top_at": "M", "conduction_bottom_at": "Γ", "least_direct_gap_eV": 2.56, "least_direct_gap_at": "Γ", "numerical_error_eV": 0.29, "quasiparticle_weight_at_valence_top": 0.76, "quasiparticle_weight_at_conduction_bottom": 0.82, "gap_between_the_same_states_in_r²SCAN_eV": 0.59, "gap_between_the_same_states_with_bare_exchange_eV": 9.8, "band_gap_with_spin_orbit_eV": 2.4, "least_direct_gap_with_spin_orbit_eV": 2.53}, "ground_state": {"method": "r²SCAN", "program": "dft", "energy_above_hull_meV_per_atom": 12, "band_gap_eV": 0.59, "magnetic_order": "none"}, "notes_on_the_results": {"notes": ["On 64 k-points, with the screening and the empty bands cut off at 100 eV, G₀W₀'s gap is an unconverged 1.69 eV between the final edge states. Extrapolating the mesh, from 32 and 64 points, changes that by +0.01 eV. The DFT code's own correction for the incomplete basis, taken from two further runs on that finer mesh, one without it and one with it and with the program's own choice of bands and screening cutoff, changes it by +0.72 eV. The numerical error is about ±0.29 eV, mostly from the basis. The basis's share of that error isn't measured for this crystal, but is taken as 40% of the correction, and at least 0.25 eV.", "G₀W₀ more than doubles r²SCAN's gap, so it depends more than usual on that start. In our tests on 14 such crystals (with an extrapolated basis), a start from HSE06 gave 0.1 to 1.3 eV more, with a median of 0.45.", "The compact d levels of Ag converge very slowly with the basis in GW, so where they form a band edge, the gap rests on the DFT code's correction for that basis, and may be off by a few tenths of an eV.", "Spin–orbit coupling changes r²SCAN's gap by under 0.02 eV.", "As is usual, this G₀W₀ takes only the self-energy's diagonal, and linearises the quasiparticle equation. The weights Z are from the runs without the basis correction.", "The DFT code gives the quasiparticle levels and their correction for the basis, and our own scripts extrapolate them in k-points and interpolate them onto a denser mesh of k-points.", "The remaining notes are on the crystal's structure and ground state.", "The crystal lies 12 meV per atom above another structure of this formula, one built by analogy with a form of Ag₃VO₄, in space group C2/c."]}, "run_times": {"this_property": ["G₀W₀@r²SCAN quasiparticle energies with their ground state (16 atoms, 32 k-points, 581 bands, 100 eV screening cutoff): 5.4 min on 4 vCPUs (Intel Xeon).", "G₀W₀@r²SCAN quasiparticle energies with their ground state (16 atoms, 4×4×4 k-mesh, 581 bands, 100 eV screening cutoff): 9.8 min on 16 vCPUs (Intel Xeon).", "r²SCAN single point with band energies (16 atoms, 5×5×5 k-mesh, bands at 6 k-points): 18 s on 4 vCPUs (Intel Xeon).", "G₀W₀@r²SCAN quasiparticle energies without the basis correction, with their ground state (16 atoms, 4×4×4 k-mesh, 581 bands, 100 eV screening cutoff): 2.8 min on 4 vCPUs (Intel Xeon).", "G₀W₀@r²SCAN quasiparticle energies with the basis correction, with their ground state (16 atoms, 4×4×4 k-mesh, 388 bands, 100 eV screening cutoff): 3.0 min on 4 vCPUs (Intel Xeon).", "r²SCAN+SOC single point with band energies (16 atoms, 5×5×5 k-mesh, with a search for the band edges): 77 s on 16 vCPUs (Intel Xeon).", "Together these used 3.7 vCPU-hours."]}}